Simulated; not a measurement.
{"formula": "Sr2MnHfO6", "space_group": "Fm-3m", "property": "effective masses", "method": {"name": "r²SCAN+U without spin–orbit coupling or phonons, as the bare bands' conductivity masses, averaged over each edge's carriers at 300 K", "program": "The DFT code and BoltzTraP2 26.3.1", "known_error": "We have no test on magnets, whose masses depend strongly on the functional and the U."}, "notes": ["The distance to the next band is the least at one k-point, among the states within 0.1 eV of the edge.", "The masses are averaged over magnetic domains.", "The moments are held in their order, which a real crystal may have lost at 300 K. Another order, even of nearly the same energy, can halve or double a heavy mass.", "These masses can depend strongly on the U, and with the same U two codes differed by a quarter in one of our tests. Real carriers in such a crystal may hop as small polarons, which are left out.", "The remaining notes are on the crystal's structure and ground state.", "In our tests on oxides, the gap in r²SCAN with a U missed measured ones by 0.5 eV on average, and was about as often too wide as too narrow.", "r²SCAN+U can choose the wrong magnetic order, or give one to a crystal that really has none."], "caution": "The crystal's structure or ground state is in some doubt; see the notes after the results.", "values": {"electron_mass_mₑ": 0.67, "electron_density_of_states_mass_mₑ": 2.8, "effective_density_of_conduction_states_at_300_K_per_cm3": 1.2e+20, "distance_to_the_next_conduction_band_of_its_spin_eV": 0.0, "hole_mass_mₑ": 1.9, "hole_density_of_states_mass_mₑ": 4.0, "effective_density_of_valence_states_at_300_K_per_cm3": 2e+20, "distance_to_the_next_valence_band_of_its_spin_eV": 0.0}, "structure": {"cell": {"a": 7.893}, "sites": [["Sr", "8c", 0.25, 0.25, 0.25], ["Mn", "4a", 0, 0, 0], ["Hf", "4b", 0.5, 0.5, 0.5], ["O", "24e", 0.2402, 0, 0]], "relaxed_in": "r²SCAN+U (U = 1.7 eV on Mn)", "starting_structure": "a guess, made by putting other elements into a known structure and scaling its cell"}, "ground_state": {"method": "r²SCAN+U", "program": "dft", "energy_above_hull_meV_per_atom": 0, "magnetic_order": "antiferromagnetic"}, "notes_on_the_results": {"notes": ["The magnetic cell is twice as large as the crystal's primitive cell. That folds the bands, so the next band can be the same one, brought from another wavevector.", "The remaining notes are on the crystal's structure and ground state.", "In rougher runs, whose k-points may differ, another magnetic order lies only 0.1 meV per Mn above the one that is given, and has a gap in r²SCAN+U that is about 0.4 eV wider."]}, "run_times": {"this_property": ["r²SCAN+U single point with band energies, 7 runs (20 atoms, 216 k-points, spin-polarised): from 13 s (bands at 1 k-point) to 1.8 min (bands at 320 k-points) on 16 vCPUs, summing to 6.2 min.", "BoltzTraP2, band interpolation and Boltzmann transport (20 atoms, 18 bands, 666 irreducible k-points): 17 s on 4 vCPUs (Intel Xeon).", "Together these used 1.7 vCPU-hours."]}}